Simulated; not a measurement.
{"formula": "La3Mn2Sb3O14", "space_group": "R-3m", "property": "surface energy and band edges", "of": {"face": "(1 0 -1 4)", "terminations": ["half a plane of O, with 2 O at 0.15 Å and LaMn2Sb at 0.47 Å beneath it as cut", "half a plane of O, with La2Sb2O6 at 1.37 Å beneath it as cut"]}, "method": {"name": "r²SCAN+U (U = 1.7 eV on Mn) on a slab, with HSE06 for the band edges that are marked so", "program": "dft", "known_error": "Magnets with a gap are untested, and on ten faces of other crystals ionisation energies were on average 0.8 eV too low in r²SCAN and 0.4 eV off in HSE06, and up to 1.7 and 1.1 too low. No slab in those tests had a U."}, "notes": ["The slab was started in the crystal's magnetic order, and no other was tried at the face.", "The band edges are the crystal's own, and leave out the face's states in the gap, which either side may hold.", "The moments are sizes, for each element's outermost atoms, however deep those lie. Each is within a sphere whose radius is about 0.4 of its atom's shortest bond, so a change in that bond at the face changes the value by that alone.", "The cut leaves half of one plane on each side, and a face that ends in a whole plane can have very different values.", "The cut breaks 8.8 La–O (2.38 to 2.68 Å), 6.3 Sb–O (1.94 to 2.02 Å) and 2.5 Mn–O (2.01 to 2.19 Å) bonds per nm², besides 2.5 Mn–O (2.67 Å) contacts, for the two new faces together.", "The slab's two sides differ, so its energy and stress are their means, and any pair of numbers is in the order of the terminations.", "With a U, the d or f electrons at a face may have several states, and no other was sought.", "The slab is bare and stoichiometric. A learned potential (PET-OMat) chose its cut and starting positions, from which r²SCAN+U relaxed it, with its middle held. A reconstruction may have been missed.", "The values leave out spin–orbit coupling.", "The remaining notes are on the crystal's structure and ground state.", "In our tests on oxides of divalent Mn or Ni, the gap in r²SCAN with a U was mostly too narrow, by up to 1.8 eV.", "r²SCAN+U can choose the wrong magnetic order, or give one to a crystal that really has none."], "caution": "Some of these results are doubtful; see the notes after them.", "values": {"mean_surface_energy_J_per_m2": 1.27, "ionisation_energy_eV": [4.94, 5.57], "electron_affinity_eV": [3.35, 3.98], "ionisation_energy_hse06_eV": [5.55, 6.24], "electron_affinity_hse06_eV": [3.1, 3.78], "empty_surface_states_below_conduction_bottom_eV": 0.82, "mean_tensile_surface_stress_averaged_over_directions_N_per_m": 0.9, "outer_atoms_move_out_from_slab_middle_A": [{"O": -0.18}, {"O": 0.29}], "moment_within_spheres_of_topmost_atoms_μB": [{"Mn": 3.23}, {"Mn": 3.31}], "their_moment_within_spheres_in_the_crystal_μB": [{"Mn": 4.18}, {"Mn": 4.18}]}, "structure": {"cell": {"a": 7.566, "c": 17.813}, "sites": [["La", "9d", 0.5, 0, 0.5], ["Mn", "3a", 0, 0, 0], ["Mn", "3b", 0, 0, 0.5], ["Sb", "9e", 0.5, 0, 0], ["O", "6c", 0, 0, 0.1131], ["O", "18h", 0.1312, 0.8688, 0.6852], ["O", "18h", 0.1472, 0.8528, 0.4415]], "relaxed_in": "r²SCAN+U (U = 1.7 eV on Mn)", "starting_structure": "a calculated one from the Materials Project", "slab": {"atoms": 110, "thickness_A": 18.4, "surface_cell": {"a": 7.57, "b": 10.56, "gamma": 90.0}}}, "ground_state": {"method": "r²SCAN+U", "program": "dft", "energy_above_hull_meV_per_atom": 0, "magnetic_order": "ferrimagnetic", "kind_of_order_is_decided_in_this_method": false}, "notes_on_the_results": {"notes": ["Relaxing forms new Mn–O bonds of 1.78 Å in place of severed ones.", "It moves O atoms by up to 1.4 Å, so the values are of a face that has rearranged, and may no longer end as it was cut.", "The surface stress isn't converged with thickness: a thinner slab gives 1.1 N/m.", "Another cut of this face, which the learned potential puts about as low or lower, wasn't calculated to the end or failed a check.", "The remaining notes are on the crystal's structure and ground state.", "The magnetic order is undecided, since the lowest states are too close to rank with confidence."]}, "run_times": {"this_property": ["The learned potential PET-OMat, first guess at the structure, which DFT may not use (22 atoms): 9 s on 4 vCPUs (Intel Xeon).", "The learned potential PET-OMat, screening and relaxations of candidate slabs, 6 runs: from 91 s (at most 96 atoms, 1 face) to 9.7 min (at most 96 atoms, 8 faces) on 16 vCPUs (AMD EPYC), summing to 30 min.", "r²SCAN+U single point, 24 runs (spin-polarised): from 16 s (22 atoms, 42 k-points) to 18 min (110 atoms, 48 k-points, cell with vacuum) on 16 vCPUs (AMD EPYC), summing to 84 min.", "r²SCAN+U single point, 3 runs (spin-polarised, cell with vacuum): from 18 min (132 atoms, 40 k-points) to 26 min (176 atoms, 32 k-points) on 32 vCPUs (AMD EPYC), summing to 68 min.", "r²SCAN+U single point, 3 runs (22 atoms, spin-polarised): from 27 s (45 k-points) to 45 s (60 k-points) on 4 vCPUs (AMD EPYC), summing to 1.8 min.", "r²SCAN+U single point (44 atoms, 440 k-points, spin-polarised): 11 s on one H100 GPU.", "r²SCAN+U single point (22 atoms, 120 k-points, spin-polarised): 2.5 min on 4 vCPUs (Intel Xeon Platinum 8375C).", "r²SCAN+U single point (22 atoms, 864 k-points, spin-polarised): 3.3 min on 16 vCPUs (AMD EPYC).", "r²SCAN+U relaxation in a fixed cell, 6 runs (spin-polarised, cell with vacuum): from 58 s (66 atoms, 6 k-points, 7 steps) to 7.0 min (110 atoms, 9 k-points, 9 steps) on 16 vCPUs (AMD EPYC), summing to 21 min.", "r²SCAN+U single point with band energies, 3 runs (110 atoms, spin-polarised, cell with vacuum): from 6.2 min (6 k-points, bands at 17 k-points) to 8.1 min (12 k-points, bands at 17 k-points) on 16 vCPUs (AMD EPYC), summing to 22 min.", "r²SCAN+U single point with band energies (22 atoms, 3×3×3 k-mesh, bands at 1 k-point, spin-polarised): 15 s on 4 vCPUs (AMD EPYC).", "HSE06 single point (22 atoms, 3×3×3 k-mesh, spin-polarised): 23 s on 16 vCPUs (AMD EPYC).", "HSE06 single point, 3 runs (66 atoms, spin-polarised, cell with vacuum): from 4.1 min (4 k-points) to 7.4 min (6 k-points) on 16 vCPUs (AMD EPYC), summing to 18 min.", "Together these used 84 vCPU-hours and 11 s of an H100.", "These runs were for 8 cuts of its faces together."]}}